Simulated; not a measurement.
{"formula": "C4H10Cl2FeN2", "space_group": "C2/c", "property": "effective masses", "method": {"name": "r²SCAN+rVV10 without spin–orbit coupling or phonons, as the bare bands' conductivity masses, averaged over each edge's carriers at 300 K", "program": "The DFT code and BoltzTraP2 26.3.1", "known_error": "We have no test on magnets or on bands as narrow as its electrons' and holes', whose masses depend strongly on the functional, and whose real carriers often hop as small polarons."}, "notes": ["A carrier's mass is the harmonic mean over directions.", "The distance to the next band is the least at one k-point, among the states within 0.1 eV of the edge.", "A density-of-states mass is that of one band with both spins which would hold as many carriers.", "The moments are held in their order, which a real crystal may have lost at 300 K. Another order, even of nearly the same energy, can halve or double a heavy mass.", "Values are capped at 50 mₑ. A heavier mass is only rough, and the interpolation's noise can make it far too light.", "Coordinates of k are in the reciprocal axes of the conventional cell.", "The remaining notes are on the crystal's structure and ground state.", "Without a U, the gap in r²SCAN+rVV10 of a compound with moments on an open d shell can be several times too narrow.", "r²SCAN+rVV10 can choose the wrong magnetic order, or give one to a crystal that really has none."], "caution": "Some of these results are doubtful; see the notes after them.", "structure": {"cell": {"a": 9.336, "b": 12.829, "c": 6.363, "beta": 91.49}, "sites": [["N", "8f", 0.1484, 0.1703, 0.4277], ["H", "8f", -0.0072, 0.2768, 0.5236], ["H", "8f", 0.1078, 0.3226, 0.326], ["H", "8f", 0.145, 0.1307, 0.5675], ["H", "8f", 0.168, 0.41, 0.6646], ["H", "8f", 0.1969, 0.2874, 0.7862], ["Fe", "4e", 0, 0.072, 0.25], ["C", "8f", 0.1035, 0.2783, 0.4724], ["C", "8f", 0.2008, 0.3296, 0.6375], ["Cl", "8f", 0.1475, 0.0721, 0.9266]], "relaxed_in": "r²SCAN+rVV10", "starting_structure": "a measured one from the Crystallography Open Database"}, "values": {"electron_mass_mₑ": 6.8, "electron_masses_by_direction_mₑ": {"at 2° from the normal to the ab plane": 2.8, "along b": 19, "at 2° from a": 29}, "electron_density_of_states_mass_mₑ": 5.3, "effective_density_of_conduction_states_at_300_K_per_cm3": 3e+20, "conduction_bottom_at": "zone-boundary point k = (0, 1, 0)", "distance_to_the_next_conduction_band_of_its_spin_eV": 0.0, "distance_to_the_conduction_bottom_of_the_other_spin_eV": 1.94, "hole_mass_mₑ": 13, "hole_masses_by_direction_mₑ": {"along c": 4.6, "along b": "over 50", "along a": "over 50"}, "hole_density_of_states_mass_mₑ": 8.5, "effective_density_of_valence_states_at_300_K_per_cm3": 6.2e+20, "valence_top_at": "Γ", "distance_to_the_next_valence_band_of_its_spin_eV": 0.09, "distance_to_the_valence_top_of_the_other_spin_eV": 1.23}, "ground_state": {"method": "r²SCAN+rVV10", "program": "dft", "energy_above_hull_meV_per_atom": 138, "magnetic_order": "ferromagnetic", "kind_of_order_is_decided_in_this_method": false}, "notes_on_the_results": {"notes": ["Holes, whose edge lies at Γ: 4.60 mₑ along c, 280 along b and 500 along a, with a harmonic mean of 13.4. Their density-of-states mass, that of one band with both spins which would hold as many carriers as all their valleys do, is 8.49 mₑ. At the edge's own wavevector, the next band of its spin lies 0.18 eV lower. Among the states within 0.1 eV of the edge, that vertical distance falls to about 0.09 eV. The other spin's edge lies about 1.23 eV lower.", "The gap of these bands, 0.97 eV, is well under HSE06's, 3.75, but HSE06 can overstate the gaps of such compounds, so either may be the nearer.", "The remaining notes are on the crystal's structure and ground state.", "The magnetic order is undecided, since an order that lay near or below parallel spins in rougher runs has no final run on this structure."]}, "run_times": {"this_property": ["r²SCAN+rVV10 single point with band energies, 4 runs (38 atoms, 96 k-points, spin-polarised): from 46 s (bands at 82 k-points) to 67 s (bands at 301 k-points) on 16 vCPUs (AMD EPYC), summing to 4.0 min.", "BoltzTraP2, band interpolation and Boltzmann transport (38 atoms, 6 bands, 343 irreducible k-points): 5 s on 4 vCPUs (Intel Xeon).", "Together these used 64 vCPU-minutes."]}}